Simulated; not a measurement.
{"formula": "VSn2", "space_group": "Fddd", "property": "surface energy and work function", "of": {"face": "(0 1 0)", "termination": "Sn, with V2Sn2 at 0.82 Å beneath it as cut"}, "method": {"name": "r²SCAN on a slab", "program": "dft", "known_error": "In our r²SCAN tests on four faces of Fe and Ni, work functions were 0.25 to 1.0 eV too low, and Fe's mean surface energy matched measurement; other magnets' are untested."}, "notes": ["The slab was started in the crystal's magnetic order, and no other was tried at the face.", "The surface stress is rough: in our test on one face of a metal, it went from 0.8 to 1.9 N/m with the mesh and the thickness.", "The moments are sizes, for each element's outermost atoms, however deep those lie. Each is within a sphere whose radius is about 0.4 of its atom's shortest bond, so a change in that bond at the face changes the value by that alone.", "The slab is bare and stoichiometric. A learned potential (PET-OMat) chose its cut and starting positions, from which r²SCAN relaxed it. A reconstruction may have been missed, and no other thickness was tried.", "The values leave out spin–orbit coupling.", "The remaining notes are on the crystal's structure and ground state.", "r²SCAN puts grey tin, the reference for Sn, about 0.1 eV per atom too far below white tin, the metal (against the real difference in Mehl et al., arXiv:2010.07168). So a metal's formation energy can be about 0.1 eV too high for each Sn atom, as our fit to measured intermetallics also finds, with a wide scatter. That changes its energy above the hull only where elemental Sn is a competing phase.", "r²SCAN can give a metal moments that are too large, or that the real one lacks, and can choose the wrong order.", "r²SCAN's large moments on V made several metals' volumes over 5% too large in our tests."], "caution": "The crystal's structure or ground state is in some doubt; see the notes after the results.", "values": {"surface_energy_J_per_m2": 0.91, "work_function_eV": 4.12, "tensile_surface_stress_averaged_over_directions_N_per_m": 0.3, "outer_atoms_move_out_from_slab_middle_A": {"Sn": -0.16}, "moment_within_spheres_of_topmost_atoms_μB": {"V": 2.07}, "their_moment_within_spheres_in_the_crystal_μB": {"V": {"least": 1.22, "greatest": 1.93}}}, "structure": {"origin_choice": 2, "cell": {"a": 5.513, "b": 9.616, "c": 18.75}, "sites": [["V", "16g", 0.125, 0.125, 0.2521], ["Sn", "16f", 0.125, 0.2904, 0.125], ["Sn", "16g", 0.125, 0.125, 0.5421]], "relaxed_in": "r²SCAN", "starting_structure": "a measured one from the Crystallography Open Database", "slab": {"atoms": 72, "thickness_A": 14.4, "surface_cell": {"a": 9.78, "b": 11.03, "gamma": 73.4}}}, "ground_state": {"method": "r²SCAN", "program": "dft", "energy_above_hull_meV_per_atom": 38, "magnetic_order": "antiferromagnetic"}, "notes_on_the_results": {"notes": ["The cut breaks 31.0 Sn–Sn (3.17 to 3.59 Å), 15.5 V–Sn (2.85 to 2.90 Å) and 3.9 V–V (2.77 to 2.89 Å) bonds per nm², for the two new faces together.", "The remaining notes are on the crystal's structure and ground state.", "Learned potentials relaxed some other structures of this formula and put them higher, and DFT didn't calculate them, so one may still be lower.", "In its magnetic order, a distortion strains the crystal by up to 0.4% and shifts atoms by up to 0.06 Å, which is averaged out in the structure that is given."]}, "run_times": {"this_property": ["The learned potential PET-OMat, first guess at the structure, which DFT may not use (24 atoms): 7 s on 4 vCPUs (Intel Xeon).", "The learned potential PET-OMat, screening and relaxations of candidate slabs, 3 runs (at most 96 atoms): from 30 s (1 face) to 2.6 min (12 faces) on 16 vCPUs (Intel Xeon), summing to 4.1 min.", "r²SCAN relaxation in a fixed cell, with its SCF unconverged, 4 runs (72 atoms, 16 k-points, spin-polarised, cell with vacuum, 5 steps): 95 min to 2.5 h each on 32 vCPUs (AMD EPYC), summing to 8.6 h.", "r²SCAN relaxation in a fixed cell, out of memory, 2 runs (72 atoms, 16 k-points, spin-polarised, cell with vacuum): 5 s each on 32 vCPUs (AMD EPYC).", "r²SCAN relaxation in a fixed cell, 2 runs (48 atoms, 28 k-points, spin-polarised, cell with vacuum): 24 min (4 steps) and 47 min (9 steps) on 16 vCPUs (AMD EPYC).", "r²SCAN relaxation in a fixed cell (72 atoms, 16 k-points, spin-polarised, cell with vacuum, 5 steps): 29 min on 32 vCPUs (AMD EPYC).", "r²SCAN single point, 3 runs (spin-polarised, cell with vacuum): from 16 min to 29 min (both of those: 48 atoms, 60 k-points) on 32 vCPUs, summing to 72 min.", "r²SCAN single point, 2 runs (24 atoms, 420 k-points, spin-polarised): 32 to 42 min each on 16 vCPUs (AMD EPYC).", "Together these used 369 vCPU-hours.", "These runs were for 5 cuts of its faces together."]}}